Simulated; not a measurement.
{"formula": "PtSn", "space_group": "P6_3/mmc", "property": "relaxed structure and formation energy", "method": {"name": "r²SCAN", "program": "our DFT code", "known_error": "On alloys and other crystals with few anions or none in our tests, it missed measured formation enthalpies by 0.05 eV per atom and volumes by 1.5% on average."}, "notes": ["A learned potential took the relaxation's first steps, and DFT finished it. No distortion of lower symmetry was looked for, except any that an order of spins or orbitals brings, so the crystal may be unstable against one.", "The values with spin–orbit coupling rest on a further run, with no atom moved. All the others leave it out. In our tests on six compounds, our DFT code and VASP differed by 0.01 eV per atom on average in the coupling's effect on the formation energy.", "The hull is built from a list of measured and predicted phases of these elements, in the same method. Most of those were relaxed by a learned potential and then loosely by DFT, which in a few left the potential's cell as it was.", "In our tests the cohesive energies of 22 transition metals missed by 0.4 eV per atom on average, and a compound carries its elements' errors in proportion.", "The states at the Fermi level are averaged over about 0.1 eV.", "The formation energy is relative to fcc Pt and grey Sn.", "r²SCAN puts grey tin, the reference for Sn, about 0.1 eV per atom too far below white tin, the metal (against the real difference in Mehl et al., arXiv:2010.07168). So a metal's formation energy can be about 0.1 eV too high for each Sn atom, as our fit to measured intermetallics also finds, with a wide scatter. That changes its energy above the hull only where elemental Sn is a competing phase."], "values": {"formation_energy_eV_per_atom": -0.607, "energy_above_hull_meV_per_atom": 0, "cohesive_energy_eV_per_atom": 5.08, "band_gap_eV": 0.0, "states_at_fermi_level_per_eV_per_atom": 0.34, "unenhanced_sommerfeld_coefficient_mJ_per_K2_per_mol_of_atoms": 0.81, "density_g_per_cm3": 12.84, "volume_Å3_per_atom": 20.29, "magnetic_order": "none", "formation_energy_with_spin_orbit_eV_per_atom": -0.572, "band_gap_with_spin_orbit_eV": 0.0, "states_at_fermi_level_with_spin_orbit_per_eV_per_atom": 0.35, "dimensions_of_bonding": 3, "is_polar": false, "nearest_neighbours_Å": {"Pt–Pt": 2.74, "Pt–Sn": 2.75}, "neighbours": {"Pt": "2 Pt at 2.74 Å and 6 Sn at 2.75 Å", "Sn": "6 Pt at 2.75 Å"}, "shortest_distances_of_other_pairs_Å": {"Sn–Sn": 3.63}, "lowest_mixture_of_other_formulas": [{"formula": "Pt4Sn5", "space_group": "P6_3/mmc", "share_of_atoms": 0.643, "formation_energy_eV_per_atom": -0.538, "structure_is_from": "OQMD"}, {"formula": "Pt3Sn2", "space_group": "Cmcm", "share_of_atoms": 0.357, "formation_energy_eV_per_atom": -0.496, "structure_is_by_analogy": true}], "energy_above_that_mixture_meV_per_atom": -84}, "measured": ["Measured at an unlisted temperature: a = 4.108 Å and c = 5.450 Å (Durussel et al., Journal of Alloys and Compounds 215, 175, 1994; COD 1539840). The relaxed volume is 1.9% larger.", "The measured enthalpy of formation is −0.607 ± 0.022 eV per atom, at 298 K, by direct calorimetry, taken here to be of the form with space group P6_3/mmc (Ferro et al., 1973).", "The measured melting point is 1549 K, by differential thermal analysis (Durussel et al., Journal of Alloys and Compounds, 1994).", "A measured enthalpy of formation is usually for about 298 K, and from the elements in their standard states. It includes zero-point motion and the heat that the compound and its elements take up from 0 K, which a calculated formation energy leaves out.", "Measured: band gap 0 eV (B8_1, a metal, no gap).", "Measured: density 13.18 g/cm³ (niggliite, nickeline group).", "Measured: formation enthalpy -117 kJ/mol (give or take 0.022, at 298 K, by direct calorimetry).", "Measured: formation enthalpy -117.2 kJ/mol (298 K, direct calorimetry).", "Measured: formation enthalpy -117.2 kJ/mol, or -0.6071 eV/atom (298 K, direct calorimetry).", "Measured: volume 19.91 Å³/atom (diffraction).", "Measured: volume 19.81 Å³/atom (diffraction).", "Measured: volume 19.78 Å³/atom (diffraction)."], "structure": {"cell": {"a": 4.138, "c": 5.475}, "sites": [["Pt", "2a", 0, 0, 0], ["Sn", "2c", "1/3", "2/3", 0.25]], "relaxed_in": "r²SCAN", "before_relaxation": {"source": "a measured one from the Crystallography Open Database", "space_group": "P6_3/mmc", "cell": {"a": 4.108, "c": 5.45}, "sites": [["Pt", "2a", 0, 0, 0], ["Sn", "2c", "1/3", "2/3", 0.25]]}}, "notes_on_the_results": {"notes": ["Another structure of this formula, one built by analogy with a form of PdSn, in space group Pnma, lies 78 meV per atom above the crystal.", "The relaxed crystal is itself among the listed phases, one from the Materials Project, and the Materials Project or the COD lists a sample in its space group.", "No lower state came from starting with parallel spins."]}, "run_times": {"relaxation_and_ground_state": ["Our DFT code, r²SCAN single point, 4 runs (4 atoms): from 2 s (567 k-points, light settings) to 19 s (567 k-points, spin-polarised, light settings) on 4 vCPUs, summing to 40 s.", "Our DFT code, r²SCAN relaxation (4 atoms, 567 k-points, 4 steps): 14 s on 4 vCPUs (Intel Xeon).", "Our DFT code, r²SCAN relaxation (4 atoms, 3,072 k-points, 6 steps): 19 s on 16 vCPUs (AMD EPYC).", "Our DFT code, r²SCAN single point with band energies (4 atoms, 700 k-points, bands at 218 k-points): 9 s on 4 vCPUs (AMD EPYC).", "Our DFT code, r²SCAN single point with density of states (4 atoms, 2,156 k-points): 9 s on 4 vCPUs (Intel Xeon 6975P-C).", "Our DFT code, r²SCAN+SOC single point with density of states (4 atoms, 2,156 k-points): 1.9 min on 4 vCPUs (Intel Xeon 6975P-C).", "Together these used 17 vCPU-minutes."]}}